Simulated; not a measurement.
{"formula": "EuIBr", "space_group": "Pnma", "property": "magnetic ground state among collinear orders", "method": {"name": "r²SCAN+rVV10", "program": "dft", "known_error": "On compounds whose moments are Eu's in our tests, it told rightly whether a magnet has a net moment or is an antiferromagnet in 40 of 65, gave a net moment to 25 of the 51 antiferromagnets, and gave moments to all 6 that have no magnetic order. Its competing phases and elements may have used one too. Put on one zero, their energies agreed within 0.13 meV per atom in nine of ten, but about one magnetic run in fifty ended in another state."}, "notes": ["The moments are spins alone, and a site's is that within a sphere whose radius is about 0.4 of its atom's shortest bond.", "The values with spin–orbit coupling rest on a further run, with no atom moved and the spins started along c. All the others leave it out.", "r²SCAN can make the volume of a compound of divalent Eu 5% too small.", "r²SCAN puts europium's filled 4f states too high, so the real gap may be much wider than r²SCAN's.", "With spin–orbit coupling a gap in r²SCAN+rVV10 is usually too narrow, so it needn't be nearer the real one than the gap without."], "caution": "Some of these results are doubtful; see the notes after them.", "structure": {"cell": {"a": 8.339, "b": 4.743, "c": 9.686}, "sites": [["Eu", "4c", 0.2265, 0.25, 0.1291], ["I", "4c", 0.4734, 0.25, 0.8327], ["Br", "4c", 0.3554, 0.25, 0.4356]], "relaxed_in": "r²SCAN+rVV10", "starting_structure": "a measured one from the Crystallography Open Database"}, "values": {"magnetic_order": "ferromagnetic", "kind_of_order_is_decided_in_this_method": true, "net_moment_μB_per_formula_unit": 7.0, "magnetisation_T": 0.85, "site_moments_μB": {"Eu": 6.92, "I": -0.03}, "with_spin_orbit": {"sizes_of_spin_moments_μB": {"Eu": 6.89}, "net_spin_moment_μB_per_formula_unit": 6.98}, "without_it_on_the_same_k_points": {"sizes_of_spin_moments_μB": {"Eu": 6.92}, "net_spin_moment_μB_per_formula_unit": 7.0}, "list_of_orders": [{"order": "parallel spins", "energy_meV_per_magnetic_atom": 0}, {"order": "spins opposed in 1/4 of the Eu–Eu pairs at 4.78 Å, 1/4 at 5.11 Å and 1/4 at 6.73 Å", "energy_meV_per_magnetic_atom": 1.3}, {"order": "spins opposed in half of the Eu–Eu pairs at 4.78 Å, none at 5.11 Å and half at 6.73 Å", "energy_meV_per_magnetic_atom": 1.6}, {"order": "spins opposed in half of the Eu–Eu pairs at 4.78 Å, half at 5.11 Å and half at 6.73 Å", "energy_meV_per_magnetic_atom": 1.7}, {"order": "spins opposed in all of the Eu–Eu pairs at 4.78 Å, all at 5.11 Å and all at 6.73 Å", "energy_meV_per_magnetic_atom": 1.9}]}, "ground_state": {"method": "r²SCAN+rVV10", "program": "dft", "energy_above_hull_meV_per_atom": 0}, "notes_on_the_results": {"notes": ["By their coarse meshes of k-points, the list's energies can be several meV off.", "The pairs that I bridges at over 140° are Eu–I–Eu at 6.73 Å (150°).", "This is the lowest state found from 11 collinear starts. The list's distances and energies, per Eu, are from rougher runs with fewer k-points, on the structure relaxed from parallel spins. With the full k-points, and relaxed only where that promised a gain, the best other state of short period lies 1.6 meV per Eu higher. An order that turns over less often, as with two layers up and two down, lies closer to parallel spins, at +1.3 meV per Eu with the full k-points, but isn't counted as the best other state. The list leaves out further states, from +1.9 up."]}}